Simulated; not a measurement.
{"formula": "Ca2Rh3PtGe4", "space_group": "P-4m2", "property": "plasma frequency and Fermi velocity", "method": {"name": "r²SCAN", "program": "The DFT code and BoltzTraP2 26.3.1", "known_error": "In our tests on 28 metals, its plasma frequencies missed the measured ones by 13% in the median and were mostly too high, most of all in the magnets Fe and FeSn, at 1.7 and 2.6 times the measured."}, "notes": ["BoltzTraP2 interpolated the bands from 720 irreducible k-points. The sums over the Fermi surface are at 300 K, without spin–orbit coupling. The plasma frequency is Drude's, unscreened. All electrons are taken to have one mean free path λ, which isn't calculated. Correlations that make electrons heavier are left out."], "values": {"plasma_frequency_eV": 4.04, "rms_fermi_velocity_1e5_m_per_s": 4.32, "resistivity_times_mean_free_path_1e-16_ohm_m2": 14.3, "lowest_plasma_frequency_eV": 2.94, "highest_plasma_frequency_eV": 4.49, "resistivity_times_mean_free_path_along_best_axis_1e-16_ohm_m2": 11.9, "resistivity_times_mean_free_path_along_worst_axis_1e-16_ohm_m2": 24.2}, "structure": {"cell": {"a": 4.173, "c": 10.305}, "sites": [["Ca", "2g", 0, 0.5, 0.2546], ["Rh", "1a", 0, 0, 0], ["Rh", "2g", 0, 0.5, 0.6284], ["Pt", "1b", 0.5, 0.5, 0], ["Ge", "1c", 0.5, 0.5, 0.5], ["Ge", "1d", 0, 0, 0.5], ["Ge", "2g", 0, 0.5, 0.8655]], "relaxed_in": "r²SCAN", "starting_structure": "a calculated one from the Alexandria database"}, "ground_state": {"method": "r²SCAN", "program": "dft", "energy_above_hull_meV_per_atom": 80, "magnetic_order": "none"}, "notes_on_the_results": {"notes": ["The plasma frequency is 4.49 eV in the ab plane and 2.94 along c, with a root mean square of 4.04. On their own k-mesh, these sums have 0.60 states per eV and atom at the Fermi level.", "The resistivity times λ is 11.9 × 10⁻¹⁶ Ω m² in the ab plane and 24.2 along c, with a harmonic mean of 14.3."]}, "run_times": {"this_property": ["r²SCAN single point with band energies (10 atoms, 256 k-points, bands at 50 k-points): 38 s on 4 vCPUs (Intel Xeon).", "r²SCAN single point with band energies, 6 runs (10 atoms, 256 k-points): from 13 s (bands at 126 k-points) to 45 s (bands at 320 k-points) on 16 vCPUs, summing to 2.8 min.", "BoltzTraP2, band interpolation and Boltzmann transport, 4 runs (10 atoms, 9 bands): from 6 s (288 irreducible k-points) to 12 s (720 irreducible k-points) on 4 vCPUs (Intel Xeon), summing to 33 s.", "Together these used 49 vCPU-minutes."]}}